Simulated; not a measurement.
{"material": "amorphous Al₂O₃ on GaN", "family": "amorphous insulators on GaN and silicon carbide", "design": {"channel": "GaN", "host": "Al", "guest": "Al", "share": 0.1, "nitrogen": 0}, "what": "one cell of amorphous Al₂O₃", "formula": "Al50O75", "method": "Quenched from the melt with the learned potential PET-MAD, which also gave the vibrations, and relaxed with its cell in r²SCAN (our DFT code). The gap with vibrations is from one snapshot, so its difference from the gap at rest is noisy. A gap is at Γ. It passes over one filled level for every 20 anions, and up to as many empty ones that are spread over fewer than ten atoms. Our DFT code is version 0.2.0, and VASP is version 6.6.1, in our patched build r10. PET-MAD gives forces in two ways, as the gradient of its energy and by a quicker direct prediction, which needn't agree with it. This cell was quenched with the gradient, and the glasses in the method's own check against measurements with the direct forces. The optical permittivity is from r²SCAN in VASP.", "check_against_measurements": {"summary": "Barriers for holes were compared with 18 photoemission values from three groups, mostly of simple oxides on GaN. A change of insulator within one group's values was 0.63 eV off, against 1.03 eV for predicting no change, but among the metal oxides alone it was hardly better than predicting no change. Barriers for electrons failed the same check (1.6 eV off, no better than no change), and oxynitrides, the interface's own dipole and the other properties are unchecked.", "properties": {"barrier for holes": {"bar": "missed, with an error in a change of 0.63 eV, where 0.5 was allowed and predicting no change gives 1.03", "least_change_taken_as_resolved": "0.65 eV"}}, "failed": {"barrier for electrons": "an error in a change of 1.63 eV, against a bar of 0.50 and 1.60 for predicting no change"}}, "known_limit": "Against 12 measured cases on GaN and SiC, ten of this method's conduction edges were within about 0.8 eV, as often high as low. MgO's was about 3 eV too low, and that of an oxide of Al and Ti 1.5 eV too high. So a change in the barrier for electrons between insulators was no better than predicting none.", "caveats": ["By our own rule, a cell is partly crystallised if its cations' strongest Bragg peak is over half a perfect crystal's. Glassy ones have 0.15 to 0.4 of it, and some lie between.", "The hybrid's gaps of these glasses can miss those of real films by about 2 eV either way. Silica's is 9.9 eV against a measured 8.9 (Afanas'ev and Stesmans, 2000), and MgO's barriers on GaN are 2.3 eV for holes and 0.1 for electrons, against a measured 1.2 and 2.8 (Supardan and colleagues, 2019)."], "quench_ps": 13.8, "partly_crystallised": false, "density_g_cm3": 3.117, "optical_permittivity_zz": 2.77, "gap_ev": {"r2scan": 4.366, "hse06": 5.438, "dielectric_dependent_pbe0": 7.311, "dielectric_dependent_pbe0_with_vibrations": 6.964}, "cations": {"Al": {"anions_around": 4.58, "median_bond_angstrom": 1.817}}, "largest_force_left_ev_angstrom": 0.012, "structure_from_learned_potential": {"lattice_angstrom": [[11.092, 0.0, 0.0], [0.0, 11.092, 0.0], [0.0, 0.0, 11.092]], "sites_fractional": [["Al", 0.0213, 0.3683, 0.5017], ["O", 0.3393, 0.7439, 0.9134], ["O", 0.9951, 0.9445, 0.872], ["O", 0.8046, 0.4245, 0.2377], ["Al", 0.8186, 0.8606, 0.5998], ["Al", 0.8819, 0.1373, 0.4702], ["O", 0.029, 0.1062, 0.395], ["Al", 0.2579, 0.7876, 0.2977], ["Al", 0.3022, 0.2543, 0.4], ["Al", 0.624, 0.9904, 0.059], ["Al", 0.4095, 0.0555, 0.8967], ["O", 0.8841, 0.3056, 0.4424], ["O", 0.6941, 0.9446, 0.6628], ["O", 0.1552, 0.3272, 0.4035], ["O", 0.4971, 0.9317, 0.8177], ["Al", 0.6222, 0.7694, 0.1641], ["Al", 0.3668, 0.832, 0.773], ["O", 0.0728, 0.4613, 0.6331], ["Al", 0.8848, 0.8741, 0.1098], ["Al", 0.1038, 0.807, 0.6444], ["O", 0.7563, 0.2661, 0.0358], ["Al", 0.2304, 0.463, 0.6713], ["O", 0.0043, 0.5119, 0.4225], ["O", 0.9618, 0.9177, 0.2415], ["O", 0.1192, 0.4073, 0.171], ["O", 0.3887, 0.2003, 0.8199], ["O", 0.4136, 0.3037, 0.4951], ["Al", 0.8993, 0.5876, 0.9999], ["O", 0.1179, 0.7457, 0.804], ["O", 0.899, 0.7162, 0.3389], ["Al", 0.5981, 0.5427, 0.0621], ["O", 0.3518, 0.9441, 0.3053], ["O", 0.1499, 0.5642, 0.0099], ["Al", 0.1141, 0.3996, 0.0018], ["O", 0.8507, 0.5519, 0.6081], ["O", 0.9529, 0.5875, 0.1515], ["O", 0.487, 0.6446, 0.148], ["O", 0.4499, 0.7066, 0.7007], ["O", 0.2543, 0.1123, 0.4626], ["Al", 0.1133, 0.0966, 0.5403], ["Al", 0.2158, 0.6481, 0.8869], ["O", 0.9003, 0.0348, 0.0774], ["O", 0.1283, 0.15, 0.813], ["Al", 0.6079, 0.2649, 0.9751], ["Al", 0.5096, 0.3514, 0.2391], ["Al", 0.3686, 0.6906, 0.5601], ["Al", 0.0949, 0.2785, 0.2625], ["Al", 0.7521, 0.3847, 0.3903], ["Al", 0.9317, 0.0753, 0.2328], ["Al", 0.9823, 0.8492, 0.3831], ["O", 0.5662, 0.7932, 0.3123], ["O", 0.026, 0.2187, 0.6005], ["O", 0.5258, 0.8563, 0.0607], ["O", 0.7555, 0.5487, 0.4054], ["O", 0.9619, 0.2296, 0.1956], ["O", 0.7642, 0.1632, 0.5815], ["Al", 0.8281, 0.5886, 0.2582], ["O", 0.2694, 0.7765, 0.1441], ["O", 0.3764, 0.2614, 0.2468], ["Al", 0.5063, 0.9419, 0.3219], ["Al", 0.2968, 0.1861, 0.1151], ["O", 0.6583, 0.3923, 0.5373], ["O", 0.5505, 0.3838, 0.0843], ["O", 0.9183, 0.7592, 0.004], ["O", 0.7038, 0.6323, 0.1637], ["Al", 0.6835, 0.6185, 0.849], ["Al", 0.6336, 0.0686, 0.5848], ["O", 0.7309, 0.8803, 0.1356], ["Al", 0.132, 0.9963, 0.8026], ["Al", 0.9588, 0.7776, 0.8464], ["O", 0.2685, 0.799, 0.6298], ["O", 0.4898, 0.4772, 0.3328], ["O", 0.3634, 0.7198, 0.3998], ["O", 0.1076, 0.9741, 0.6416], ["Al", 0.8235, 0.3222, 0.8945], ["O", 0.9362, 0.811, 0.6923], ["Al", 0.8641, 0.3333, 0.1292], ["O", 0.5508, 0.1196, 0.9835], ["Al", 0.5006, 0.4398, 0.5047], ["Al", 0.416, 0.2705, 0.6686], ["O", 0.2404, 0.2923, 0.0063], ["Al", 0.493, 0.6436, 0.3377], ["Al", 0.9443, 0.5061, 0.7203], ["O", 0.1851, 0.1453, 0.2265], ["O", 0.6375, 0.5604, 0.7141], ["Al", 0.0119, 0.2527, 0.7627], ["O", 0.1447, 0.884, 0.3677], ["Al", 0.8936, 0.6342, 0.479], ["Al", 0.2393, 0.2596, 0.8421], ["O", 0.2835, 0.9633, 0.8211], ["Al", 0.6902, 0.5914, 0.566], ["O", 0.3339, 0.0627, 0.0352], ["Al", 0.1099, 0.5701, 0.1714], ["O", 0.555, 0.188, 0.6521], ["O", 0.9398, 0.4018, 0.0015], ["O", 0.1061, 0.3675, 0.8431], ["O", 0.2645, 0.5598, 0.5428], ["Al", 0.652, 0.1251, 0.3207], ["O", 0.8804, 0.3638, 0.7476], ["O", 0.9377, 0.6035, 0.8437], ["Al", 0.6527, 0.9002, 0.8122], ["O", 0.6313, 0.2812, 0.3186], ["O", 0.7483, 0.5309, 0.9678], ["O", 0.6706, 0.3093, 0.8292], ["O", 0.5283, 0.6048, 0.5027], ["Al", 0.88, 0.0439, 0.9236], ["O", 0.5779, 0.0407, 0.2119], ["O", 0.5362, 0.5824, 0.9161], ["O", 0.9002, 0.1828, 0.8581], ["Al", 0.1359, 0.5974, 0.4481], ["O", 0.5787, 0.0362, 0.4382], ["O", 0.2933, 0.5406, 0.7958], ["Al", 0.3965, 0.7612, 0.06], ["O", 0.2586, 0.3076, 0.6798], ["O", 0.456, 0.4309, 0.6693], ["O", 0.8961, 0.9467, 0.4898], ["O", 0.05, 0.722, 0.5133], ["Al", 0.4708, 0.5607, 0.7674], ["O", 0.8046, 0.104, 0.3282], ["Al", 0.6877, 0.2899, 0.6644], ["Al", 0.2164, 0.0227, 0.3319], ["O", 0.7286, 0.9909, 0.9198], ["O", 0.1707, 0.6392, 0.2994], ["O", 0.7585, 0.7346, 0.5338], ["O", 0.7258, 0.7654, 0.838]]}, "structure_after_r2scan": {"lattice_angstrom": [[11.126, 0.013, -0.079], [0.013, 11.021, -0.079], [-0.079, -0.079, 11.076]], "sites_fractional": [["Al", 0.02, 0.3685, 0.4996], ["O", 0.3394, 0.7434, 0.9135], ["O", 0.9962, 0.946, 0.874], ["O", 0.8065, 0.4241, 0.237], ["Al", 0.8188, 0.8621, 0.601], ["Al", 0.8834, 0.1368, 0.4737], ["O", 0.0295, 0.1023, 0.3952], ["Al", 0.258, 0.7869, 0.2985], ["Al", 0.3016, 0.2537, 0.3991], ["Al", 0.6233, 0.9896, 0.0598], ["Al", 0.4094, 0.0562, 0.8969], ["O", 0.8828, 0.305, 0.4433], ["O", 0.6945, 0.9459, 0.6639], ["O", 0.1548, 0.3275, 0.4038], ["O", 0.4969, 0.9323, 0.8163], ["Al", 0.622, 0.7692, 0.165], ["Al", 0.366, 0.8314, 0.7739], ["O", 0.0722, 0.4611, 0.6319], ["Al", 0.8838, 0.8746, 0.111], ["Al", 0.1036, 0.807, 0.6451], ["O", 0.7577, 0.2648, 0.0349], ["Al", 0.2301, 0.4626, 0.6684], ["O", 0.0018, 0.5116, 0.4209], ["O", 0.9614, 0.9164, 0.2437], ["O", 0.1221, 0.4108, 0.1693], ["O", 0.3885, 0.2009, 0.8189], ["O", 0.4142, 0.3034, 0.4936], ["Al", 0.9001, 0.5892, 0.999], ["O", 0.1188, 0.7461, 0.8039], ["O", 0.8971, 0.7165, 0.3404], ["Al", 0.5985, 0.5419, 0.0618], ["O", 0.3502, 0.9447, 0.3046], ["O", 0.1491, 0.5654, 0.0079], ["Al", 0.1135, 0.4, 0.9999], ["O", 0.8514, 0.5508, 0.6073], ["O", 0.9532, 0.5885, 0.1509], ["O", 0.4876, 0.6439, 0.1475], ["O", 0.4496, 0.7059, 0.7013], ["O", 0.2538, 0.1128, 0.4641], ["Al", 0.1141, 0.0948, 0.5411], ["Al", 0.216, 0.6474, 0.8866], ["O", 0.9007, 0.0358, 0.0803], ["O", 0.1279, 0.1505, 0.8124], ["Al", 0.609, 0.2639, 0.9745], ["Al", 0.5094, 0.3509, 0.2376], ["Al", 0.3685, 0.69, 0.5596], ["Al", 0.0981, 0.2833, 0.259], ["Al", 0.7528, 0.3849, 0.3885], ["Al", 0.9336, 0.0757, 0.2378], ["Al", 0.9827, 0.8491, 0.3853], ["O", 0.5658, 0.794, 0.3128], ["O", 0.023, 0.2158, 0.5996], ["O", 0.5247, 0.8553, 0.0612], ["O", 0.7541, 0.5494, 0.4041], ["O", 0.9638, 0.2305, 0.1989], ["O", 0.7647, 0.1638, 0.5827], ["Al", 0.8289, 0.5884, 0.2576], ["O", 0.2691, 0.7701, 0.1446], ["O", 0.3758, 0.2625, 0.2461], ["Al", 0.5048, 0.9432, 0.3212], ["Al", 0.2962, 0.1865, 0.1144], ["O", 0.6593, 0.3935, 0.536], ["O", 0.5516, 0.3831, 0.0838], ["O", 0.9191, 0.7605, 0.0035], ["O", 0.7041, 0.6315, 0.1625], ["Al", 0.6841, 0.6175, 0.8493], ["Al", 0.6343, 0.0702, 0.5858], ["O", 0.7306, 0.8797, 0.1356], ["Al", 0.1318, 0.9959, 0.8048], ["Al", 0.9609, 0.7778, 0.8467], ["O", 0.2676, 0.7976, 0.6306], ["O", 0.4898, 0.4775, 0.3321], ["O", 0.3644, 0.7204, 0.4003], ["O", 0.1079, 0.9736, 0.6427], ["Al", 0.8224, 0.3233, 0.8946], ["O", 0.9362, 0.8112, 0.6931], ["Al", 0.8663, 0.332, 0.129], ["O", 0.5507, 0.1191, 0.9841], ["Al", 0.5018, 0.4393, 0.5039], ["Al", 0.4165, 0.2706, 0.6679], ["O", 0.239, 0.292, 0.0047], ["Al", 0.4938, 0.6441, 0.3389], ["Al", 0.9446, 0.5043, 0.7198], ["O", 0.1863, 0.1468, 0.227], ["O", 0.6385, 0.5589, 0.7135], ["Al", 0.0091, 0.2503, 0.7626], ["O", 0.1455, 0.8834, 0.3688], ["Al", 0.8907, 0.6348, 0.4795], ["Al", 0.2389, 0.2611, 0.8393], ["O", 0.283, 0.963, 0.8225], ["Al", 0.6906, 0.5906, 0.5663], ["O", 0.3348, 0.0625, 0.035], ["Al", 0.1109, 0.5744, 0.169], ["O", 0.5563, 0.1908, 0.652], ["O", 0.9413, 0.3987, 0.0016], ["O", 0.1042, 0.3682, 0.8405], ["O", 0.2624, 0.5592, 0.5412], ["Al", 0.6532, 0.1246, 0.3222], ["O", 0.8768, 0.3627, 0.7461], ["O", 0.9394, 0.6031, 0.8438], ["Al", 0.6521, 0.9008, 0.8115], ["O", 0.6324, 0.2817, 0.3171], ["O", 0.7507, 0.5292, 0.9662], ["O", 0.6697, 0.31, 0.8301], ["O", 0.5284, 0.6053, 0.5039], ["Al", 0.8797, 0.0444, 0.9261], ["O", 0.5768, 0.0407, 0.2124], ["O", 0.5379, 0.5815, 0.9155], ["O", 0.8994, 0.1821, 0.858], ["Al", 0.1328, 0.5974, 0.4476], ["O", 0.5789, 0.0375, 0.4383], ["O", 0.2933, 0.5394, 0.7951], ["Al", 0.3963, 0.7598, 0.0611], ["O", 0.2588, 0.3066, 0.6772], ["O", 0.4559, 0.4312, 0.6682], ["O", 0.8959, 0.948, 0.4925], ["O", 0.0487, 0.7232, 0.5133], ["Al", 0.4715, 0.5606, 0.7668], ["O", 0.8053, 0.1035, 0.3297], ["Al", 0.6904, 0.2933, 0.6648], ["Al", 0.2143, 0.023, 0.332], ["O", 0.7284, 0.9912, 0.9217], ["O", 0.1682, 0.6409, 0.3013], ["O", 0.7579, 0.7348, 0.5354], ["O", 0.7238, 0.7652, 0.8374]]}, "run_times": ["r²SCAN and HSE06 on the channel's crystal in our DFT code (4 atoms): 11 s on 16 vCPUs (Intel Xeon).", "melt and quench of the insulator on the channel with PET-MAD, 10 runs (307 atoms): 891 to 2,521 s each on 16 vCPUs (AMD EPYC, Intel Xeon).", "r²SCAN relaxation of the stack in our DFT code, 10 runs (397 atoms): 236 to 641 s each on 16 vCPUs (AMD EPYC, Intel Xeon).", "melt, quench and vibrations of the glass with PET-MAD, on its energy's gradient, 6 runs (125 atoms): 4,815 to 4,886 s each on 4 vCPUs (AMD EPYC).", "r²SCAN relaxation of the glass in our DFT code, 6 runs (125 atoms): 53 to 286 s each on 16 vCPUs (AMD EPYC).", "levels of the glass in our DFT code, once with HSE06 and twice with dielectric-dependent PBE0, 6 runs (125 atoms): 140 to 307 s each on 16 vCPUs (AMD EPYC, Intel Xeon)."]}